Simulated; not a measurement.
{"formula": "YScPt4Ga2", "space_group": "P-6m2", "property": "optical response and colour of a metal", "method": {"name": "r²SCAN", "program": "dft", "known_error": "In our tests on 21 metals, its reflectance near 633 nm missed the measured one by 4 percentage points in the median, but by 19 to 28 in copper, TiN and AuAl₂, and in an earlier test by 38 in VN."}, "notes": ["The spectrum is that of independent particles, without local fields or spin–orbit coupling. The free electrons' damping isn't calculated, but taken as 0.1 eV. The transitions between bands are smeared by 0.1 eV, and their lifetimes, which would smooth peaks and dips, are left out.", "A reflectance is a flat surface's at normal incidence, and the colour is that of its mirror reflection in daylight. They and ε are means over polarisations. The film is free-standing and has that mean ε, and the sunlight is AM1.5G. The sphere is far smaller than the wavelength, and a value for a range is a mean over photon energy.", "The lowest plasmon is taken as the first energy at which ε₁ rises through zero with an ε₂ under 2, or under 5 if that zero is sharp. The strongest peak of energy loss can lie far higher. Over 8 eV ε₁ often grazes zero, so the plasmon can be many eV wide, and another zero could have counted. Its energy hasn't been tested against measurement."], "structure": {"cell": {"a": 4.305, "c": 8.908}, "sites": [["Y", "1a", 0, 0, 0], ["Sc", "1d", "1/3", "2/3", 0.5], ["Pt", "2g", 0, 0, 0.3442], ["Pt", "2h", "1/3", "2/3", 0.1739], ["Ga", "2i", "2/3", "1/3", 0.2567]], "relaxed_in": "r²SCAN", "starting_structure": "a calculated one from the Open Quantum Materials Database"}, "values": {"unscreened_plasma_energy_of_free_electrons_eV": 4.72, "least_unscreened_plasma_energy_over_polarisations_eV": 3.5, "polarisation_of_plasmon_and_onset": "across c", "lowest_plasmon_eV": 13.08, "interband_onset_eV": null, "reflectance_percent": {"450 nm": 43, "550 nm": 47, "633 nm": 52, "650 nm": 53}, "permittivity_at_633_nm": {"ε1": -1.4, "ε2": 14}, "interband_ε2": {"0.5 eV": 85, "0.75 eV": 42, "1 eV": 29, "1.25 eV": 20, "1.5 eV": 14, "2 eV": 13, "3 eV": 12, "5 eV": 9.3}, "plasmonic_quality_−ε1/ε2_at_633_nm": 0.11, "colour_CIELAB": {"L*": 75, "a*": 2, "b*": 4, "C*": 5}, "sunlight_absorbed_by_an_opaque_piece_percent": 41, "daylight_through_a_10_nm_film_percent": 33, "width_of_hyperbolic_range_eV": 0.0, "absorption_of_a_small_sphere_in_water_um2_per_um3": {"400 to 700 nm": 19, "700 to 1350 nm": 6.0}, "mean_interband_ε2_from_800_to_2500_nm": 34}, "ground_state": {"method": "r²SCAN", "program": "dft", "energy_above_hull_meV_per_atom": 20, "magnetic_order": "none"}, "notes_on_the_results": {"notes": ["The free electrons' plasma energy is 4.72 eV (5.2 across c and 3.5 along c). The plasmon is given for light polarised across c, where the crystal conducts best. That polarisation's ε₁ first rises through zero at 2.34 eV, but with an ε₂ of 12 that is too damped to count as a plasmon. The lowest zero that is sharp, or has little loss, is the plasmon at 13.08 eV.", "For light polarised across c, the ε₂ of the transitions between bands is already over 1 at 0.3 eV, the lowest energy that is looked at, so no onset is given. A clear window, in which it stays under 1 just above the plasmon, is looked for only where the plasmon lies under 5 eV.", "At 633 nm, by axis, ε is −4.8 + 13i across c and 5.3 + 15i along c. Depending on the polarisation, it reflects 55% across c and 45% along c, a contrast of 11 points by the unrounded values.", "The absorption of a small sphere of it in water has no strong, clear peak between 0.5 and 5 eV, but rises to 49 μm² per μm³ by 5 eV. The sphere's plasmon needs ε₁ near −3.5 and a small ε₂.", "From 1.40 eV to 2.34 eV, ε₁ is negative for one polarisation and positive for another, and that is the widest of several such stretches. But to count as hyperbolic it has to be larger in size than ε₂ in both, and no such range is 0.05 eV wide. Within that stretch it comes nearest at 1.56 eV, where ε is −11 + 15i across c and 7.0 + 17i along c."]}, "run_times": {"this_property": ["r²SCAN single point with independent-particle optics (8 atoms, 500 k-points, 135 bands, k·p interpolation between the k-points): 1.7 min on 4 vCPUs (AMD EPYC)."]}}